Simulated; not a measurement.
{"material": "amorphous Ge₁₉Sn₅Se₇₆", "nominal_atomic_percent": {"Ge": 19.0, "Se": 76.0, "Sn": 5.0}, "how_its_cells_were_made": "A learned potential (a NEP) cooled 6 melts of about 100 atoms (starting temperature 1200 K) at 0.7 K/ps, under 0.3 GPa, and another, PET-MAD, annealed them. VASP, in r²SCAN+rVV10 without spin, then relaxed each glass's atoms and volume at 0 K. The melts were cooled under a load, which was chosen to bring six trial glasses near their measured densities. So fast a quench leaves more disorder than a real glass has, and the composition may really crystallise or unmix.", "cell": "Number 6 of 6. One cell's values scatter about the glass's.", "atoms_in_the_cell": {"Ge": 19, "Se": 76, "Sn": 5}, "structure": {"method": "A learned potential's quench, last relaxed in r²SCAN+rVV10 by our DFT code.", "cubic_cell_side_angstrom": 14.548, "positions_angstrom": {"Ge": [[13.08, 11.39, 1.82], [2.87, 1.92, 2.07], [0.78, 9.59, 8.02], [5.71, 2.73, 0.04], [13.16, 8.59, 14.08], [4.4, 0.5, 4.32], [3.16, 7.12, 7.47], [11.12, 4.14, 0.92], [4.82, 8.7, 5.4], [1.01, 1.68, 9.68], [0.7, 13.11, 11.32], [1.78, 8.31, 1.01], [3.97, 12.0, 12.47], [13.46, 14.22, 3.93], [7.36, 11.73, 13.66], [6.14, 4.95, 11.79], [8.36, 5.02, 14.48], [3.66, 4.21, 9.43], [11.98, 1.94, 8.54]], "Se": [[11.63, 2.99, 2.94], [9.58, 14.52, 12.38], [3.36, 1.88, 9.35], [0.54, 2.42, 2.22], [11.29, 10.95, 3.05], [6.36, 10.17, 10.65], [13.67, 10.45, 9.5], [0.67, 10.74, 11.25], [9.49, 11.34, 10.11], [5.35, 8.06, 7.63], [2.46, 10.96, 3.37], [11.46, 8.0, 12.55], [9.66, 12.4, 13.37], [12.13, 9.81, 6.58], [2.59, 7.89, 5.31], [8.09, 9.47, 1.49], [8.35, 3.71, 4.27], [6.1, 11.77, 6.99], [9.87, 6.15, 1.34], [0.75, 13.96, 9.13], [2.53, 11.12, 7.7], [12.97, 10.94, 14.04], [13.89, 12.76, 5.73], [6.91, 3.66, 6.1], [14.16, 2.87, 8.16], [10.07, 0.17, 2.35], [6.71, 0.78, 0.91], [4.27, 6.26, 12.44], [13.18, 4.53, 14.35], [0.46, 9.7, 2.68], [14.04, 13.55, 1.75], [8.37, 12.07, 6.47], [6.33, 4.74, 1.1], [13.28, 13.63, 12.55], [5.97, 13.27, 12.56], [0.6, 2.29, 11.96], [4.03, 10.2, 10.91], [12.77, 8.0, 1.81], [5.92, 4.89, 9.42], [6.35, 2.66, 12.31], [2.57, 13.94, 12.51], [9.59, 3.01, 14.07], [12.62, 4.92, 3.92], [10.83, 2.71, 6.64], [3.35, 2.7, 14.45], [10.11, 6.62, 6.54], [14.32, 8.96, 5.98], [12.99, 1.39, 12.09], [11.89, 14.12, 8.62], [7.91, 8.65, 3.63], [6.86, 11.56, 1.44], [0.22, 1.61, 4.4], [2.94, 4.79, 7.27], [10.31, 7.45, 8.65], [4.16, 2.83, 3.85], [7.62, 0.44, 8.75], [3.24, 14.33, 6.24], [5.22, 11.03, 4.95], [9.42, 10.53, 7.84], [3.35, 14.18, 2.38], [2.98, 11.34, 14.52], [1.69, 7.75, 9.21], [0.77, 7.89, 13.44], [5.91, 7.38, 3.76], [12.54, 6.79, 9.27], [2.58, 4.98, 11.44], [2.0, 6.18, 2.05], [10.81, 2.66, 10.55], [6.66, 14.5, 4.81], [8.0, 6.24, 12.47], [3.91, 9.28, 0.72], [9.19, 4.17, 9.77], [11.11, 14.4, 4.44], [7.1, 9.52, 12.79], [10.86, 8.57, 5.16], [12.13, 6.03, 11.4]], "Sn": [[8.55, 2.64, 7.82], [1.85, 12.27, 5.51], [7.9, 1.41, 3.1], [14.03, 5.72, 1.91], [9.67, 13.92, 9.86]]}}, "density": {"method": "The volume that VASP's r²SCAN+rVV10 gave after the learned potential's quench.", "known_error": "It was about 4% under the measured density in 32 chalcogenide glasses and films.", "g_per_cm3": 4.3}, "thermal_conductivity": {"method": "Calculated by the harmonic theory of Allen and Feldman, in r²SCAN+rVV10 without spin, by our plane-wave PAW DFT code. That relaxed the cell's atoms again at its volume, to 0.003 eV/Å, and found its force constants by perturbation theory, at 300 eV and Γ. They were interpolated to 4×4×4 wavevectors, with the long-ranged forces of the Born charges. A mode's diffusivity sums its couplings to the others by the heat flux, and we gave that sum's delta function a Gaussian's standard deviation of 0.37 meV, which is four spacings of the lower half of the modes. The modes have Bose–Einstein statistics, and the structure is frozen at every temperature. Anharmonicity, the long free paths of sound waves, any electrons' heat and a film's interfaces are left out.", "known_error": "It usually reads low, and it failed its check on changes. For about 35 chalcogenide glasses and films at room temperature, it gave a median of about 0.75 of the measured value, and 0.6 to 1.15 for eight in ten. Most bulk selenides read about 0.7, as did Ge₂Sb₂Te₅, the best-measured film, while one laboratory's films and two Te-rich glasses mostly read high. It followed the changes among bulk Ge–Ga–Se glasses, but among like tellurides it did worse than assuming none. Other temperatures are unchecked, and many such glasses soften or crystallise below 600 K.", "cautions": ["Some of these results are doubtful; see the notes after them."], "at_300_k_w_per_m_k": 0.135, "along_x_y_and_z_at_300_k_w_per_m_k": [0.154, 0.123, 0.129], "by_temperature_w_per_m_k": {"100 K": 0.123, "150 K": 0.13, "200 K": 0.133, "250 K": 0.135, "300 K": 0.135, "400 K": 0.136, "500 K": 0.137, "600 K": 0.137}, "notes_on_the_results": {"cautions": ["In this cell, some interpolated modes away from Γ are imaginary, and are left out."]}}, "dielectric_response": {"method": "Perturbation theory in r²SCAN+rVV10 by our DFT code, on one shifted k-point, with the ions' part from the harmonic modes at Γ. One soft mode can dominate that part in a cell.", "known_error": "These weren't checked against measurements, and defect levels in a quenched cell's gap can inflate them. In 99 chalcogenide cells the electronic constant was a median 6% above that of a method in VASP, and the static one 9%.", "electronic_dielectric_constant": 6.54, "static_dielectric_constant": 8.95, "mean_born_charges_e": {"Ge": 2.37, "Se": -0.77, "Sn": 2.76}}, "run_times": ["r²SCAN+rVV10 relaxation, perturbation theory with a field and Allen–Feldman sums in our DFT code (100 atoms): 1,041 s on 16 vCPUs (AMD EPYC)."]}